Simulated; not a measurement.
{"subject": "a clean grain boundary", "material": "W (bcc)", "boundary": "Σ41 (910)[001] symmetric tilt boundary", "method": "Plane-wave PAW DFT in our DFT code, at 0 K, without vibrations or spin–orbit coupling. The cell is a periodic bicrystal of 72 atoms, with two equivalent boundaries about 13 Å apart. r²SCAN relaxed its atoms (to 0.01 eV/Å, from a shaken start in place of the program's test for saddles) and its third vector, with the other two held at r²SCAN's bulk lattice. The boundary's energy is the bicrystal's excess over the perfect crystal, on the same k-points in the plane. The work of separation is the energy to part one boundary into two faces in the same repeat, so it has no plastic work and no larger reconstruction. The faces are as the cut leaves them, and may keep part of the boundary. r²SCAN relaxed the faces on a coarser mesh, and their energy is on the bicrystal's. The values in PBEsol and RPBE are single points on r²SCAN's structures, scaled evenly to each method's own bulk volume. The bicrystal's mesh has 80 k-points, a Gaussian smearing of 0.15 eV is extrapolated to none, and the smooth cutoff's middle is 450 eV in r²SCAN, 450 eV in PBEsol and 450 eV in RPBE. The search for lower electronic states was on for these energies.", "search": "Potentials only proposed the structures. 1,164 trials, many with annealing, varied the grains' slide and the boundary's number of atoms, in repeats of up to 2 coincidence cells. Most ran on the learned potential NEP89, and the learned potential PET-MAD ranked the best. The first two searches, which were independent, ended on the same energy. r²SCAN relaxed 2 candidates, and this is the lowest that ended soundly, or the simplest within 0.003 J/m² plus 0.7% of it. The cut is the weakest that the potential found among 62 flat and wavy ones, with the two weakest compared in r²SCAN.", "lab_check": "This sort missed its lab check, of clean boundaries in metals. The median of three of our higher-energy boundaries stood for a polycrystal. The energies were measured hot, and ours are at 0 K. Works of separation are unchecked.", "our_tests": "These are of samples from all our crystals. Of 62 boundaries searched again, about three times as long and from other seeds, 4 fell by 3 to 5% in energy and no other by over 1%. In 30, grains 1.7 times as thick changed the energy by 1.3% on average (at most 6.5%), and the excess volume by 0.03 Å (10% of its mean). Relaxing 13 again, with no symmetry and the program's own tolerances and test for saddles, left 12 within 0.5%, while one grain of the other transformed. On six, VASP's r²SCAN was within 3% of our DFT code's in the work of separation, and in the energy within 4%, or 0.003 J/m² for a twin of 0.02.", "doubts": ["Some of these results are doubtful; see the notes after them."], "geometry": {"relation": "The upper grain is the lower one turned by 180° about the boundary's normal.", "disorientation_deg": 12.7, "lower_grain's_directions": {"x": "[001]", "y": "[1-90]"}, "r²SCAN_lattice_constants_A": [3.169, 3.169, 3.169], "in_series": ["symmetric tilt about [001], at 12.7° (the tilt angle, which is 0° on (100))"]}, "boundary_energy_J_m2": {"r²SCAN": 1.994, "PBEsol": 1.919, "RPBE": 1.791}, "work_of_separation_J_m2": {"r²SCAN": 6.6, "PBEsol": 6.72, "RPBE": 5.72}, "agreement": "The methods agree on the sign of the boundary's energy, and span 10% of r²SCAN's value. The methods agree on the sign of the work of separation, and span 15% of r²SCAN's value.", "r²SCAN_plain_faces": {"about": "r²SCAN relaxed the perfect crystal's slab, 14 Å thick or more and in its smallest repeat, at the flat cut on this plane that the potential found weakest. Where the grains' planes differ, it's the mean of their two slabs. The work to those faces is the work of that cleaving less the boundary's energy.", "work_of_cleaving_the_perfect_crystal_J_m2": 8.67, "work_of_separation_to_those_faces_J_m2": 6.68}, "r²SCAN_form": {"about": "A bond joins atoms within 3.83 Å. An atom is disturbed if its nearest shells, of twelve or more atoms, lie, as a root mean square, over a tenth of the shortest bond from their places in either grain. A hole's radius is the distance from its middle to the nearest nucleus. Counts are for one boundary.", "excess_volume_A3_per_A2": 0.17, "repeat_in_coincidence_cells": 1, "repeat's_area_A2": 45.5, "the_boundary's_plane_is": "a mirror", "disturbed_atoms_per_nm2": 17.6, "net_bonds_missing_per_nm2": 6.6, "bonds_cut_in_separation_per_nm2": 59.4, "shortest_distances_A": {"bicrystal": {"W–W": 2.59}, "bulk": {"W–W": 2.74}}, "roomiest_hole's_radius_A": {"bicrystal": 2.38, "bulk": 1.77}}, "r²SCAN_sites": {"about": "The 12 most disturbed of the boundary's unlike sites, and then the bulk's.", "columns": ["element", "height_over_the_boundary_A", "in_each_repeat", "bonds", "shortest_bond_A", "mean_bond_A", "voronoi_volume_A3", "bader_charge_e"], "rows": [["W", 1.3, 2, 12, 2.59, 2.87, 16.3, -0.03], ["W", 0.0, 1, 15, 2.9, 3.15, 20.0, 0.11], ["W", 0.0, 1, 13, 2.67, 2.83, 14.9, -0.02], ["W", 2.31, 2, 13, 2.59, 2.94, 16.8, -0.07], ["W", 0.0, 1, 14, 2.75, 2.97, 16.5, 0.0], ["W", 0.0, 1, 14, 2.72, 2.92, 15.8, 0.0], ["W", 1.66, 2, 14, 2.75, 2.99, 17.2, 0.01], ["W", 1.6, 2, 14, 2.7, 2.94, 16.1, 0.0], ["W", 1.55, 2, 14, 2.67, 2.9, 15.4, 0.0], ["W", 3.59, 2, 14, 2.64, 2.96, 16.2, -0.01], ["W", 4.23, 2, 14, 2.65, 2.92, 15.9, 0.03], ["W", 2.97, 2, 14, 2.69, 2.9, 15.5, 0.0], ["W", "bulk", null, 14, 2.74, 2.93, 15.9, 0.0]]}, "r²SCAN_other_forms": [{"repeat_in_coincidence_cells": 2, "boundary_energy_J_m2": 2.216, "excess_volume_A3_per_A2": 0.21}], "r²SCAN_structure": {"about": "The relaxed bicrystal, in Cartesian Å. One boundary lies at z = 12.77, and the other at about 0.", "cell": [[3.169, 0.0, 0.0], [-1.584, 14.348, 0.0], [0.0, 0.0, 25.544]], "atoms": ["W 2.38 1.70 0.00", "W -0.79 8.18 0.00", "W 2.38 4.99 0.00", "W -0.79 11.29 0.00", "W 0.79 13.03 1.30", "W 0.79 9.81 1.55", "W 0.79 6.65 1.60", "W 0.79 3.47 1.66", "W 0.79 0.47 2.31", "W -0.79 11.56 2.97", "W -0.79 8.37 3.15", "W 2.38 5.21 3.24", "W 2.38 2.15 3.59", "W 0.79 13.33 4.23", "W 0.79 10.14 4.62", "W 0.79 6.98 4.79", "W 0.79 3.86 5.00", "W 0.79 0.72 5.45", "W -0.79 11.89 6.01", "W -0.79 8.75 6.31", "W 2.38 5.60 6.46", "W 2.38 2.46 6.76", "W 0.79 13.62 7.32", "W 0.79 10.49 7.78", "W 0.79 7.37 7.98", "W 0.79 4.21 8.15", "W 0.79 1.02 8.54", "W -0.79 12.19 9.18", "W -0.79 9.13 9.54", "W 2.38 5.98 9.62", "W 2.38 2.79 9.80", "W 0.79 13.88 10.47", "W 0.79 10.88 11.11", "W 0.79 7.69 11.18", "W 0.79 4.54 11.22", "W 0.79 1.31 11.48", "W -0.79 12.65 12.77", "W 2.38 6.17 12.77", "W -0.79 9.36 12.77", "W 2.38 3.06 12.77", "W 0.79 1.31 14.07", "W 0.79 4.54 14.32", "W 0.79 7.69 14.37", "W 0.79 10.88 14.43", "W 0.79 13.88 15.08", "W 2.38 2.79 15.74", "W 2.38 5.98 15.93", "W -0.79 9.13 16.01", "W -0.79 12.19 16.37", "W 0.79 1.02 17.00", "W 0.79 4.21 17.40", "W 0.79 7.37 17.56", "W 0.79 10.49 17.77", "W 0.79 13.62 18.22", "W 2.38 2.46 18.79", "W 2.38 5.60 19.08", "W -0.79 8.75 19.24", "W -0.79 11.89 19.53", "W 0.79 0.72 20.10", "W 0.79 3.86 20.55", "W 0.79 6.98 20.75", "W 0.79 10.14 20.92", "W 0.79 13.33 21.31", "W 2.38 2.15 21.95", "W 2.38 5.21 22.31", "W -0.79 8.37 22.39", "W -0.79 11.56 22.58", "W 0.79 0.47 23.24", "W 0.79 3.47 23.88", "W 0.79 6.65 23.95", "W 0.79 9.81 23.99", "W 0.79 13.03 24.25"]}, "notes_on_the_results": {"doubts": ["The grains are distorted even in their middles (an atom's neighbours lie up to 0.13 Å from their places), so the two boundaries interact. ", "Its other forms may differ from it only in their grains' thickness."]}, "run_times": ["search for the boundary's low forms, on the learned potential NEP89 (in LAMMPS) and the learned potential PET-MAD, 2 runs: 274 to 314 s each on 16 vCPUs (AMD EPYC).", "r²SCAN relaxation of the bulk, in our DFT code (1 atoms): 18 s on 16 vCPUs (AMD EPYC).", "r²SCAN relaxation of one form of the boundary, with single points of it and of the perfect crystal, in our DFT code (72 atoms): 851 s on 16 vCPUs (Intel Xeon).", "r²SCAN relaxation of one form of the boundary, with single points of it and of the perfect crystal, in our DFT code (146 atoms): 573 s on 32 vCPUs (Intel Xeon).", "r²SCAN single points of the bicrystal and the perfect crystal, in our DFT code (72 atoms): 957 s on 16 vCPUs (AMD EPYC).", "search for the weakest cut, on the learned potential PET-MAD (72 atoms): 53 s on 16 vCPUs (AMD EPYC).", "r²SCAN relaxation and single point of the cleaved cell, in our DFT code, 3 runs (41 to 72 atoms): 1,967 to 4,256 s each on 16 vCPUs (AMD EPYC, AMD EPYC 9755, Intel Xeon).", "PBEsol relaxation of the bulk, in our DFT code (1 atoms): 13 s on 16 vCPUs (AMD EPYC).", "PBEsol single points of the bicrystal and the perfect crystal, in our DFT code (72 atoms): 1,309 s on 16 vCPUs (Intel Xeon).", "PBEsol single point of the cleaved cell, in our DFT code (72 atoms): 1,445 s on 16 vCPUs (Intel Xeon).", "RPBE relaxation of the bulk, in our DFT code (1 atoms): 14 s on 16 vCPUs (AMD EPYC).", "RPBE single points of the bicrystal and the perfect crystal, in our DFT code (72 atoms): 385 s on 16 vCPUs (Intel Xeon).", "RPBE single point of the cleaved cell, in our DFT code (72 atoms): 1,951 s on 16 vCPUs (Intel Xeon).", "r²SCAN single points of the bicrystal and the perfect crystal, in our DFT code (146 atoms): 1,694 s on 32 vCPUs (Intel Xeon).", "search for the perfect crystal's weakest flat cut, on the learned potential PET-MAD (41 atoms): 20 s on 8 vCPUs (AMD EPYC)."]}